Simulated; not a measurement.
{"material": "amorphous SiO₂/largely crystalline HfO₂ with an oxide layer of 50% Dy and 50% Zr, at 3.6×10¹⁴ cations/cm²", "family": "thinner and thicker dipole layers between amorphous silica and largely crystalline hafnia", "design": {"dopant": "Dy", "codopant": "Zr", "share": 50, "cations": 4}, "added_cations_1e14_per_cm2": {"Dy": 1.81, "Zr": 1.81}, "method": "Learned potentials made this structure. NEP89 quenched the two films, and PET-MAD relaxed them, and then, with every mass set to 25 u, melted the middle of the stack at 5000 K, held it at 3200 K for 4.5 ps, cooled it to 1400 K in 9 ps and then to 100 K, and relaxed it. r²SCAN in our DFT code at 500 eV (PAW, Γ point, dipole correction) then relaxed it for up to 12 steps, towards 0.12 eV/Å. Atoms tagged 0 stayed where the potentials put them, and those tagged 2 moved as one body. The undoped stacks' and crystalline oxides' values were calculated beforehand in our DFT code, with the same PAW files. A threshold shift is the vacuum step of a blank, which is the same stack with a layer of HfO₂, less this stack's. The learned potential is poor for open 4f shells, so it melted Y in place of Dy, and only the DFT relaxation tells the two apart. There Dy is trivalent, with its 4f electrons held in the core, so their levels are left out of the gap. The blank's layer has as many cations as this one. What HSE06 adds to the blank is taken from a blank with eight. No cell was tested for whether bonds still join the silica to the hafnia.", "check_against_measurements": "At this dose the method failed its check. With La, Al and Y, mean shifts from the blank were 0.165 V off, where predicting no shift gives 0.166, though the three came out in the measured order. From the stack with no layer, which wasn't the check's zero, they were 0.05 V off. The measured values were interpolated or scaled from other doses, and the other elements and quantities are unchecked at this one. Measured with Dy alone, in other stacks: about −0.25 V from a 1 nm cap, of which an unknown share reached the interface (Van Elshocht et al., Journal of Vacuum Science and Technology B 27, 209, 2009). No measured shift was compared for Zr.", "limits": "There is no silicon channel, gate metal or fixed charge, and the layer was put at the interface by hand. The potentials have no explicit long-range electrostatics. PET-MAD's energies favour large dipoles more than r²SCAN's do, so it probably exaggerates differences between layers. The slab's free faces can set its gap. The melt's height is fixed by an assumed volume for each oxide, which the added thickness mostly repeats.", "note": "This is one small glass. Its step scatters from glass to glass by 0.6 to 1.2 V, depending on the layer, so only the mean of many is a prediction. A state's shares are as our DFT code divides it among the atoms, and another division would give other shares.", "caution": "Some of these results are doubtful; see the notes after them.", "zero_of_the_shifts": "The blank only adds HfO₂ to HfO₂, which should shift nothing, yet its vacuum step lies 0.21 ± 0.05 V from that of the stack with no layer, for an unknown cause. So the zero of these shifts is unsure by about that much, and those from the blank were mostly more negative than the measured ones. This layer's mean shift is negative from the blank and positive from the stack with no layer, so the calculation doesn't show which way it moves a threshold.", "threshold_shift_of_all_cells_V": {"mean": -0.064, "standard_error": 0.065, "cells": 128, "mean_from_the_stack_with_no_layer": 0.15}, "r2SCAN": {"vacuum_step_hafnia_less_silica_eV": -1.33, "slab_gap_eV": 4.279, "highest_filled_state_shares": {"O": 0.95, "Si": 0.0, "Hf": 0.05, "Zr": 0.0, "Dy": 0.0}, "lowest_empty_state_shares": {"O": 0.36, "Si": 0.02, "Hf": 0.16, "Zr": 0.41, "Dy": 0.04}, "threshold_shift_V": -0.564, "largest_force_left_eV_per_angstrom": 0.119, "dopants": {"Dy": {"effective_coordination_number": 5.2, "oxygen_bond_angstrom": 2.245, "share_of_its_oxygens_on_Si": 0.7, "share_of_its_oxygens_on_Hf": 0.4}, "Zr": {"effective_coordination_number": 5.35, "oxygen_bond_angstrom": 2.079, "share_of_its_oxygens_on_Si": 0.83, "share_of_its_oxygens_on_Hf": 0.25}}, "Si_O_Si_bridges": 41, "oxygens_on_one_Si": 14, "O_O_bonds": 0}, "structure_from_the_learned_potentials": {"cell_angstrom": [10.5, 10.5, 28.0], "elements": "O O O Si O Si O Si O O O Si Si O Si O Si O O Si O O O Si Si O O O Si Si O Si O Si O Si O Si O Si O O Si O Si O O O O Si O O O O O O O O O O Si O Si O Si O O O O O Si O O O O O Hf O Hf Hf Hf Hf O O O O Hf O O Hf O O Hf O O Hf O O Hf O O O Hf O O O O Hf O Hf Hf O O O Hf O Hf O Hf O Hf O O Hf O O O O O O O O O O Hf Hf O Hf O Hf O O Hf O Zr Dy Zr O Dy O O O O O O", "tags": "00010110010111000001011011011100011010101001101101001010110000110101000111112111221121212222221222112111212122122211121211122221211211212212211211111111111", "positions_angstrom": [[5.747, 2.725, 7.806], [1.735, 3.892, 5.837], [0.318, 4.396, 7.984], [6.211, 3.044, 9.317], [6.294, 5.914, 7.666], [3.542, 4.271, 10.873], [2.273, 3.911, 9.896], [0.259, 4.372, 6.357], [9.318, 0.576, 5.576], [8.646, 5.314, 12.341], [5.131, 6.697, 5.57], [1.17, 10.364, 13.724], [1.077, 4.882, 9.332], [2.472, 3.401, 14.855], [8.843, 1.992, 6.236], [10.344, 5.91, 5.953], [7.461, 5.685, 8.768], [9.013, 8.357, 6.216], [1.593, 8.544, 7.94], [5.734, 7.985, 13.654], [6.5, 4.325, 5.615], [5.969, 9.379, 9.654], [10.465, 0.239, 12.659], [5.953, 2.95, 6.217], [1.87, 7.872, 9.384], [6.242, 5.049, 12.543], [3.918, 0.04, 8.803], [10.424, 4.994, 10.468], [10.278, 5.28, 12.061], [4.463, 9.026, 9.095], [9.634, 3.344, 5.746], [9.035, 6.769, 6.418], [1.346, 0.962, 8.608], [2.041, 4.143, 13.451], [8.015, 10.284, 11.365], [6.416, 5.857, 6.037], [1.028, 8.18, 10.678], [2.049, 9.017, 6.457], [6.665, 1.586, 9.913], [10.226, 0.905, 8.639], [7.239, 6.36, 10.255], [4.352, 7.884, 7.909], [3.193, 3.701, 6.566], [1.783, 6.298, 9.013], [7.259, 6.124, 11.869], [0.735, 9.336, 5.6], [3.356, 8.337, 10.077], [3.481, 5.818, 11.269], [9.304, 1.963, 7.805], [6.515, 0.108, 10.612], [8.743, 6.346, 7.99], [9.842, 10.011, 7.912], [0.408, 6.627, 12.561], [4.4, 3.028, 5.652], [6.984, 7.562, 12.641], [3.531, 5.275, 7.046], [4.955, 3.675, 10.2], [2.419, 5.701, 13.766], [7.236, 1.981, 5.901], [2.794, 10.474, 6.565], [9.833, 9.723, 6.312], [7.792, 6.409, 5.462], [9.303, 0.832, 11.693], [8.411, 1.894, 12.634], [3.943, 6.858, 6.673], [9.856, 1.164, 10.215], [7.516, 4.09, 9.085], [1.876, 8.952, 13.409], [2.828, 7.73, 5.859], [3.059, 2.506, 7.688], [2.815, 0.906, 7.917], [5.878, 9.457, 14.359], [5.762, 4.292, 15.24], [8.912, 5.674, 18.036], [9.191, 0.363, 17.748], [9.209, 2.706, 18.875], [0.433, 5.567, 22.107], [3.633, 5.042, 17.472], [7.38, 1.551, 18.35], [9.252, 9.503, 16.322], [2.184, 8.231, 21.003], [7.432, 5.568, 22.107], [1.658, 10.429, 18.035], [2.318, 1.001, 13.758], [7.434, 6.82, 20.524], [5.669, 8.109, 18.783], [9.182, 8.231, 21.005], [6.303, 0.196, 17.345], [7.431, 4.096, 20.72], [5.68, 2.98, 21.009], [0.432, 9.346, 20.72], [9.181, 4.42, 22.535], [7.434, 0.315, 22.113], [7.43, 1.569, 20.532], [3.764, 10.348, 15.862], [0.433, 0.314, 22.114], [5.687, 9.668, 22.535], [2.182, 4.418, 22.537], [0.425, 1.43, 18.457], [0.407, 2.57, 16.767], [7.435, 9.349, 20.716], [9.213, 8.061, 18.925], [7.474, 7.056, 18.382], [9.038, 4.41, 15.189], [5.677, 1.612, 22.486], [4.339, 7.638, 12.952], [2.181, 6.86, 22.475], [2.194, 3.651, 17.039], [5.682, 6.863, 22.477], [3.931, 5.567, 22.105], [5.514, 3.892, 17.183], [3.929, 4.094, 20.717], [9.18, 9.666, 22.538], [9.184, 1.61, 22.486], [2.116, 9.231, 16.648], [5.982, 5.681, 18.056], [0.273, 6.817, 18.35], [2.18, 1.608, 22.488], [9.382, 3.98, 17.01], [5.68, 4.422, 22.531], [3.85, 1.6, 14.882], [3.856, 8.063, 16.867], [5.633, 0.18, 11.94], [2.18, 2.977, 21.012], [0.432, 6.819, 20.522], [3.933, 6.82, 20.522], [2.185, 9.665, 22.533], [8.373, 10.298, 14.796], [9.185, 6.861, 22.479], [7.478, 2.991, 16.91], [0.655, 10.134, 15.308], [0.432, 1.567, 20.53], [0.791, 5.118, 17.361], [1.964, 2.8, 18.83], [9.18, 2.98, 21.011], [4.088, 6.774, 18.405], [3.929, 1.568, 20.53], [5.685, 8.231, 21.003], [5.844, 2.78, 18.877], [3.935, 0.315, 22.113], [3.937, 9.347, 20.719], [7.576, 8.316, 16.75], [5.591, 9.114, 16.424], [0.432, 4.094, 20.72], [2.252, 7.407, 12.221], [4.568, 5.521, 13.915], [6.998, 0.454, 13.445], [3.973, 2.554, 16.668], [7.511, 3.731, 13.966], [2.165, 7.597, 18.748], [5.703, 7.125, 15.032], [0.329, 8.096, 16.764], [3.245, 3.577, 12.405], [5.802, 1.812, 14.234], [0.539, 4.017, 12.841]]}, "structure_after_r2SCAN": {"cell_angstrom": [10.5, 10.5, 28.0], "elements": "O O O Si O Si O Si O O O Si Si O Si O Si O O Si O O O Si Si O O O Si Si O Si O Si O Si O Si O Si O O Si O Si O O O O Si O O O O O O O O O O Si O Si O Si O O O O O Si O O O O O Hf O Hf Hf Hf Hf O O O O Hf O O Hf O O Hf O O Hf O O Hf O O O Hf O O O O Hf O Hf Hf O O O Hf O Hf O Hf O Hf O O Hf O O O O O O O O O O Hf Hf O Hf O Hf O O Hf O Zr Dy Zr O Dy O O O O O O", "tags": "00010110010111000001011011011100011010101001101101001010110000110101000111112111221121212222221222112111212122122211121211122221211211212212211211111111111", "positions_angstrom": [[5.747, 2.725, 7.806], [1.735, 3.892, 5.837], [0.318, 4.396, 7.984], [6.221, 3.039, 9.303], [6.294, 5.914, 7.666], [3.527, 4.222, 10.797], [2.249, 3.899, 9.834], [0.259, 4.372, 6.357], [9.318, 0.576, 5.576], [8.593, 5.246, 12.232], [5.131, 6.697, 5.57], [1.112, 10.26, 13.61], [1.08, 4.907, 9.302], [2.338, 3.156, 14.636], [8.843, 1.992, 6.236], [10.344, 5.91, 5.953], [7.461, 5.685, 8.768], [9.013, 8.357, 6.216], [1.593, 8.544, 7.94], [5.673, 7.883, 13.564], [6.5, 4.325, 5.615], [6.012, 9.362, 9.504], [10.437, 0.055, 12.513], [5.953, 2.95, 6.217], [1.901, 7.871, 9.379], [6.199, 4.971, 12.354], [3.918, 0.04, 8.803], [10.411, 5.064, 10.401], [10.218, 5.23, 12.0], [4.469, 9.028, 9.067], [9.634, 3.344, 5.746], [9.035, 6.769, 6.418], [1.346, 0.962, 8.608], [1.973, 3.994, 13.295], [8.004, 10.208, 11.235], [6.416, 5.857, 6.037], [1.048, 8.125, 10.691], [2.049, 9.017, 6.457], [6.676, 1.581, 9.892], [10.226, 0.905, 8.639], [7.217, 6.404, 10.202], [4.352, 7.884, 7.909], [3.193, 3.701, 6.566], [1.821, 6.304, 8.985], [7.229, 6.085, 11.791], [0.735, 9.336, 5.6], [3.37, 8.351, 10.062], [3.456, 5.754, 11.254], [9.304, 1.963, 7.805], [6.519, 0.064, 10.498], [8.743, 6.346, 7.99], [9.842, 10.011, 7.912], [0.329, 6.56, 12.572], [4.4, 3.028, 5.652], [6.938, 7.505, 12.567], [3.531, 5.275, 7.046], [4.941, 3.651, 10.146], [2.339, 5.534, 13.69], [7.236, 1.981, 5.901], [2.794, 10.474, 6.565], [9.833, 9.723, 6.312], [7.792, 6.409, 5.462], [9.276, 0.741, 11.628], [8.39, 1.778, 12.568], [3.943, 6.858, 6.673], [9.846, 1.169, 10.192], [7.516, 4.09, 9.085], [1.804, 8.779, 13.549], [2.828, 7.73, 5.859], [3.059, 2.506, 7.688], [2.815, 0.906, 7.917], [5.795, 9.352, 14.244], [5.658, 4.152, 14.958], [8.819, 5.531, 17.674], [9.085, 0.211, 17.472], [9.133, 2.581, 18.524], [0.336, 5.405, 21.738], [3.538, 4.906, 17.085], [7.33, 1.437, 18.011], [9.176, 9.305, 16.092], [2.087, 8.069, 20.634], [7.334, 5.406, 21.738], [1.54, 10.22, 17.752], [2.312, 0.823, 13.478], [7.336, 6.658, 20.155], [5.551, 7.985, 18.376], [9.085, 8.069, 20.637], [6.224, 0.089, 17.079], [7.333, 3.934, 20.351], [5.582, 2.818, 20.641], [0.334, 9.184, 20.351], [9.083, 4.258, 22.166], [7.336, 0.153, 21.744], [7.333, 1.407, 20.163], [3.68, 10.235, 15.667], [0.335, 0.152, 21.745], [5.59, 9.506, 22.166], [2.085, 4.256, 22.168], [0.339, 1.25, 18.102], [0.322, 2.409, 16.435], [7.338, 9.187, 20.347], [9.122, 7.917, 18.551], [7.383, 6.874, 18.03], [8.997, 4.318, 14.875], [5.58, 1.45, 22.117], [4.267, 7.578, 12.864], [2.083, 6.698, 22.106], [2.102, 3.49, 16.737], [5.585, 6.701, 22.108], [3.834, 5.405, 21.737], [5.414, 3.753, 16.885], [3.831, 3.932, 20.348], [9.083, 9.504, 22.169], [9.086, 1.448, 22.117], [2.021, 9.075, 16.311], [5.858, 5.526, 17.791], [0.182, 6.663, 17.991], [2.082, 1.446, 22.119], [9.323, 3.832, 16.678], [5.582, 4.26, 22.163], [3.811, 1.443, 14.651], [3.708, 7.875, 16.515], [5.594, 0.056, 11.795], [2.083, 2.815, 20.643], [0.334, 6.657, 20.153], [3.835, 6.658, 20.153], [2.087, 9.503, 22.164], [8.356, 10.052, 14.521], [9.087, 6.699, 22.11], [7.409, 2.854, 16.544], [0.546, 10.172, 15.165], [0.335, 1.405, 20.161], [0.706, 4.954, 17.054], [1.882, 2.617, 18.498], [9.083, 2.818, 20.642], [3.969, 6.608, 18.044], [3.832, 1.406, 20.161], [5.588, 8.069, 20.634], [5.777, 2.643, 18.538], [3.837, 0.153, 21.744], [3.839, 9.185, 20.35], [7.474, 8.185, 16.466], [5.474, 8.973, 16.299], [0.335, 3.932, 20.351], [2.174, 7.316, 12.24], [4.505, 5.424, 13.686], [6.951, 0.292, 13.314], [3.904, 2.407, 16.413], [7.418, 3.585, 13.752], [2.056, 7.441, 18.408], [5.643, 6.962, 14.889], [0.242, 7.913, 16.386], [3.219, 3.478, 12.282], [5.769, 1.675, 14.063], [0.487, 3.915, 12.658]]}, "notes_on_the_results": {"known_limit": "Where our DFT code holds a lanthanide's 4f shell in the core, it uses pslibrary's PAW files with an added f projector. That projector was set by agreement with VASP, so a repeat in VASP isn't wholly independent. "}, "run_times": ["melt and quench of 2 cells with the learned potential PET-MAD, 64 runs (155 atoms): 1,913 to 5,503 s each on 4 vCPUs (AMD EPYC, Intel Xeon).", "r²SCAN relaxation in our DFT code, 128 runs (155 atoms): 96 to 713 s each on 16 vCPUs (AMD EPYC, Intel Xeon).", "HSE06 single point in our DFT code, 4 runs (155 atoms): 552 to 812 s each on 16 vCPUs (AMD EPYC)."]}